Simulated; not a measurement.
{"material": "amorphous Er₀.₆Ga₀.₄O₁.₅ on GaN", "family": "amorphous insulators on GaN and silicon carbide", "design": {"channel": "GaN", "host": "Er", "guest": "Ga", "share": 0.4, "nitrogen": 0}, "what": "one cell of amorphous Er₀.₆Ga₀.₄O₁.₅", "formula": "Er25Ga17O63", "method": "Quenched from the melt with the learned potential PET-MAD, which also gave the vibrations, and relaxed with its cell in r²SCAN (our DFT code). The gap with vibrations is from one snapshot, so its difference from the gap at rest is noisy. A gap is at Γ. It passes over one filled level for every 20 anions, and up to as many empty ones that are spread over fewer than ten atoms. The optical permittivity is from r²SCAN in VASP.", "check_against_measurements": {"summary": "Barriers for holes were compared with 18 photoemission values from three groups, mostly of simple oxides on GaN. A change of insulator within one group's values was 0.63 eV off, against 1.03 eV for predicting no change, but among the metal oxides alone it was hardly better than predicting no change. Barriers for electrons failed the same check (1.6 eV off, no better than no change), and oxynitrides, the interface's own dipole and the other properties are unchecked.", "properties": {"barrier for holes": {"bar": "missed, with an error in a change of 0.63 eV, where 0.5 was allowed and predicting no change gives 1.03", "least_change_taken_as_resolved": "0.65 eV"}}, "failed": {"barrier for electrons": "an error in a change of 1.63 eV, against a bar of 0.50 and 1.60 for predicting no change"}}, "known_limit": "Against 12 measured cases on GaN and SiC, ten of this method's conduction edges were within about 0.8 eV, as often high as low. MgO's was about 3 eV too low, and that of an oxide of Al and Ti 1.5 eV too high. So a change in the barrier for electrons between insulators was no better than predicting none. Where our DFT code holds a lanthanide's 4f shell in the core, it uses pslibrary's PAW files with an added f projector. That projector was set by agreement with VASP, so a repeat in VASP isn't wholly independent.", "caveats": ["The learned potential treated Er as Y. DFT has Er with its 4f shell in the core, so the edges leave out any 4f levels.", "By our own rule, a cell is partly crystallised if its cations' strongest Bragg peak is over half a perfect crystal's. Glassy ones have 0.15 to 0.4 of it, and some lie between.", "The hybrid's gaps of these glasses can miss those of real films by about 2 eV either way. Silica's is 9.9 eV against a measured 8.9 (Afanas'ev and Stesmans, 2000), and MgO's barriers on GaN are 2.3 eV for holes and 0.1 for electrons, against a measured 1.2 and 2.8 (Supardan and colleagues, 2019)."], "quench_ps": 13.8, "partly_crystallised": false, "density_g_cm3": 7.271, "optical_permittivity_zz": 3.525, "gap_ev": {"r2scan": 3.498, "hse06": 4.539, "dielectric_dependent_pbe0": 5.584, "dielectric_dependent_pbe0_with_vibrations": 5.442}, "cations": {"Er": {"anions_around": 6.32, "median_bond_angstrom": 2.284}, "Ga": {"anions_around": 4.471, "median_bond_angstrom": 1.872}}, "largest_force_left_ev_angstrom": 0.035, "structure_from_learned_potential": {"lattice_angstrom": [[11.458, 0.0, 0.0], [0.0, 11.458, 0.0], [0.0, 0.0, 11.458]], "sites_fractional": [["O", 0.4131, 0.6495, 0.9073], ["Er", 0.9558, 0.0608, 0.0178], ["Er", 0.0246, 0.5603, 0.3854], ["Ga", 0.4628, 0.3471, 0.9903], ["Er", 0.9659, 0.0716, 0.4815], ["O", 0.6859, 0.5156, 0.5787], ["O", 0.0337, 0.299, 0.7399], ["Er", 0.3564, 0.7483, 0.7493], ["O", 0.5451, 0.7979, 0.7334], ["O", 0.5016, 0.9428, 0.1055], ["Er", 0.7808, 0.3594, 0.4876], ["O", 0.8473, 0.9234, 0.922], ["O", 0.9926, 0.9665, 0.6512], ["Er", 0.7454, 0.5115, 0.9794], ["O", 0.3798, 0.4936, 0.3874], ["O", 0.7163, 0.3062, 0.1567], ["O", 0.1033, 0.9943, 0.8833], ["O", 0.6857, 0.5706, 0.8086], ["O", 0.7502, 0.786, 0.2196], ["Er", 0.4419, 0.0495, 0.9133], ["O", 0.1549, 0.5293, 0.9618], ["O", 0.367, 0.4571, 0.059], ["Er", 0.1484, 0.8985, 0.2741], ["O", 0.5919, 0.129, 0.3162], ["O", 0.6259, 0.7572, 0.9819], ["O", 0.7952, 0.3803, 0.7058], ["O", 0.9706, 0.4145, 0.5084], ["Ga", 0.7817, 0.6288, 0.2028], ["O", 0.3261, 0.9922, 0.3351], ["O", 0.5028, 0.1963, 0.0252], ["O", 0.1781, 0.8699, 0.4804], ["Er", 0.0722, 0.6546, 0.1133], ["Ga", 0.3165, 0.5191, 0.9093], ["Ga", 0.3074, 0.5316, 0.5358], ["O", 0.2542, 0.577, 0.7586], ["O", 0.0695, 0.2212, 0.9947], ["O", 0.6639, 0.7513, 0.4929], ["O", 0.3964, 0.6852, 0.5522], ["Ga", 0.6483, 0.8493, 0.618], ["O", 0.0246, 0.7437, 0.2915], ["Er", 0.4738, 0.3074, 0.4276], ["Ga", 0.0797, 0.326, 0.5848], ["O", 0.4894, 0.1554, 0.749], ["O", 0.6256, 0.4265, 0.3764], ["O", 0.298, 0.0868, 0.0497], ["O", 0.6195, 0.2617, 0.5526], ["Ga", 0.7343, 0.1726, 0.246], ["Er", 0.6031, 0.4049, 0.7185], ["O", 0.0793, 0.7556, 0.9339], ["Ga", 0.6508, 0.7251, 0.8297], ["Er", 0.8355, 0.7824, 0.3961], ["Er", 0.0232, 0.3902, 0.9103], ["O", 0.821, 0.2012, 0.3735], ["O", 0.1425, 0.7792, 0.7146], ["Er", 0.4274, 0.1125, 0.2001], ["Ga", 0.7519, 0.0108, 0.8181], ["O", 0.781, 0.7676, 0.7326], ["Er", 0.8388, 0.5834, 0.6694], ["O", 0.5395, 0.9618, 0.5285], ["O", 0.4496, 0.4375, 0.5973], ["Er", 0.5573, 0.5861, 0.4723], ["Ga", 0.4565, 0.0601, 0.6279], ["O", 0.0702, 0.9415, 0.1039], ["O", 0.37, 0.1612, 0.5322], ["O", 0.1717, 0.613, 0.4969], ["Ga", 0.1766, 0.8781, 0.9913], ["Er", 0.1683, 0.0118, 0.6922], ["O", 0.3009, 0.2397, 0.3179], ["O", 0.0978, 0.0682, 0.3431], ["Er", 0.7035, 0.2211, 0.9833], ["O", 0.263, 0.1455, 0.8049], ["O", 0.6356, 0.0324, 0.9235], ["Er", 0.6917, 0.0905, 0.4947], ["Er", 0.3726, 0.8667, 0.4761], ["Ga", 0.611, 0.4095, 0.2187], ["Er", 0.3321, 0.2858, 0.6931], ["Er", 0.9572, 0.8393, 0.7861], ["Er", 0.2929, 0.4171, 0.2339], ["O", 0.8227, 0.9621, 0.4323], ["O", 0.1346, 0.1673, 0.5549], ["O", 0.8374, 0.1472, 0.8499], ["Ga", 0.1189, 0.6347, 0.8264], ["Er", 0.6915, 0.9076, 0.0783], ["O", 0.3862, 0.3811, 0.8472], ["O", 0.4732, 0.3292, 0.2205], ["Ga", 0.1894, 0.1326, 0.9455], ["O", 0.8501, 0.3602, 0.9572], ["O", 0.7883, 0.0831, 0.1195], ["O", 0.9519, 0.701, 0.5453], ["O", 0.3461, 0.9374, 0.6552], ["Er", 0.4247, 0.7721, 0.049], ["O", 0.2416, 0.781, 0.1237], ["O", 0.8558, 0.1866, 0.5856], ["O", 0.1246, 0.5101, 0.231], ["O", 0.3283, 0.8763, 0.9126], ["Ga", 0.2344, 0.1284, 0.4119], ["O", 0.7126, 0.9896, 0.6687], ["O", 0.6473, 0.5492, 0.1486], ["Ga", 0.1081, 0.7476, 0.5574], ["Ga", 0.8777, 0.2466, 0.7295], ["O", 0.9748, 0.5704, 0.801], ["O", 0.8324, 0.5803, 0.3478], ["O", 0.6091, 0.3794, 0.9258], ["O", 0.8869, 0.6025, 0.0827], ["O", 0.2244, 0.3907, 0.5744]]}, "structure_after_r2scan": {"lattice_angstrom": [[11.313, 0.005, 0.36], [0.005, 11.445, -0.042], [0.36, -0.042, 11.254]], "sites_fractional": [["O", 0.4012, 0.6505, 0.9013], ["Er", 0.9575, 0.0471, 0.0238], ["Er", 0.0178, 0.5605, 0.3789], ["Ga", 0.4757, 0.3502, 0.0109], ["Er", 0.956, 0.0708, 0.4925], ["O", 0.6818, 0.5181, 0.5767], ["O", 0.0232, 0.3292, 0.7305], ["Er", 0.3453, 0.7508, 0.7457], ["O", 0.5336, 0.8033, 0.733], ["O", 0.5023, 0.9431, 0.1126], ["Er", 0.7774, 0.3563, 0.4989], ["O", 0.8571, 0.9147, 0.9204], ["O", 0.9967, 0.9661, 0.6616], ["Er", 0.774, 0.5088, 0.9574], ["O", 0.3896, 0.4953, 0.3865], ["O", 0.7354, 0.3028, 0.1586], ["O", 0.124, 0.0013, 0.889], ["O", 0.6794, 0.5784, 0.8097], ["O", 0.7545, 0.788, 0.2134], ["Er", 0.4634, 0.0379, 0.9286], ["O", 0.147, 0.5146, 0.9446], ["O", 0.3482, 0.4491, 0.0541], ["Er", 0.1493, 0.892, 0.272], ["O", 0.5823, 0.1476, 0.3277], ["O", 0.6163, 0.7671, 0.9809], ["O", 0.7861, 0.3932, 0.7067], ["O", 0.9684, 0.4096, 0.4933], ["Ga", 0.7898, 0.6307, 0.1931], ["O", 0.3282, 0.997, 0.3359], ["O", 0.5165, 0.1926, 0.0276], ["O", 0.186, 0.8394, 0.4536], ["Er", 0.0809, 0.6489, 0.1077], ["Ga", 0.3194, 0.5113, 0.9021], ["Ga", 0.3052, 0.531, 0.5463], ["O", 0.2598, 0.5642, 0.7429], ["O", 0.0635, 0.204, 0.0334], ["O", 0.6622, 0.7489, 0.4908], ["O", 0.3927, 0.6887, 0.5503], ["Ga", 0.6467, 0.8545, 0.6144], ["O", 0.0209, 0.7407, 0.2821], ["Er", 0.4737, 0.3096, 0.4329], ["Ga", 0.0814, 0.3338, 0.5744], ["O", 0.4344, 0.1304, 0.7667], ["O", 0.63, 0.4186, 0.3772], ["O", 0.3098, 0.09, 0.0543], ["O", 0.6059, 0.2655, 0.5714], ["Ga", 0.7357, 0.1732, 0.2537], ["Er", 0.5949, 0.4205, 0.7289], ["O", 0.0962, 0.7491, 0.9295], ["Ga", 0.6395, 0.7312, 0.8263], ["Er", 0.8345, 0.7844, 0.388], ["Er", 0.0536, 0.3493, 0.9156], ["O", 0.8159, 0.1948, 0.3846], ["O", 0.1413, 0.76, 0.7047], ["Er", 0.4329, 0.1147, 0.2046], ["Ga", 0.7735, 0.0074, 0.8112], ["O", 0.7747, 0.7771, 0.7253], ["Er", 0.8285, 0.5943, 0.6588], ["O", 0.5335, 0.9622, 0.5301], ["O", 0.4507, 0.4464, 0.598], ["Er", 0.5569, 0.5835, 0.4712], ["Ga", 0.4333, 0.0514, 0.6289], ["O", 0.0706, 0.9333, 0.1056], ["O", 0.363, 0.1651, 0.5393], ["O", 0.1632, 0.5906, 0.4953], ["Ga", 0.1824, 0.8741, 0.9889], ["Er", 0.1561, 0.0448, 0.7013], ["O", 0.3087, 0.242, 0.3183], ["O", 0.0945, 0.0595, 0.3503], ["Er", 0.7156, 0.2184, 0.9872], ["O", 0.2012, 0.2185, 0.8218], ["O", 0.653, 0.0331, 0.9256], ["Er", 0.683, 0.0969, 0.508], ["Er", 0.3703, 0.8635, 0.4687], ["Ga", 0.6284, 0.4131, 0.2154], ["Er", 0.3373, 0.2935, 0.7005], ["Er", 0.9603, 0.8168, 0.7846], ["Er", 0.2972, 0.421, 0.2425], ["O", 0.8155, 0.9593, 0.4464], ["O", 0.122, 0.17, 0.5525], ["O", 0.8571, 0.1416, 0.8514], ["Ga", 0.1141, 0.6194, 0.815], ["Er", 0.6921, 0.9062, 0.0784], ["O", 0.4175, 0.3845, 0.8436], ["O", 0.4828, 0.3482, 0.1962], ["Ga", 0.1969, 0.1357, 0.9633], ["O", 0.8679, 0.3505, 0.9351], ["O", 0.7862, 0.0755, 0.1264], ["O", 0.9477, 0.7017, 0.5334], ["O", 0.3134, 0.936, 0.644], ["Er", 0.4243, 0.7716, 0.044], ["O", 0.2443, 0.7759, 0.1266], ["O", 0.8457, 0.1914, 0.6], ["O", 0.1302, 0.5103, 0.2269], ["O", 0.3395, 0.8783, 0.9136], ["Ga", 0.231, 0.1274, 0.4104], ["O", 0.6998, 0.9965, 0.6746], ["O", 0.6654, 0.5466, 0.1333], ["Ga", 0.1091, 0.734, 0.5481], ["Ga", 0.8724, 0.2662, 0.7433], ["O", 0.9534, 0.6108, 0.7956], ["O", 0.8285, 0.5847, 0.3425], ["O", 0.6265, 0.3798, 0.9363], ["O", 0.901, 0.5995, 0.071], ["O", 0.2348, 0.3791, 0.5673]]}, "run_times": ["r²SCAN and HSE06 on the channel's crystal in our DFT code (4 atoms): 11 s on 16 vCPUs (Intel Xeon).", "melt, quench and vibrations of the glass with PET-MAD, 6 runs (105 atoms): 1,356 to 2,950 s each on 4 vCPUs (AMD EPYC, Intel Xeon).", "r²SCAN relaxation of the glass in our DFT code, 6 runs (105 atoms): 217 to 968 s each on 16 vCPUs (AMD EPYC).", "levels of the glass in our DFT code, once with HSE06 and twice with dielectric-dependent PBE0, 6 runs (105 atoms): 283 to 918 s each on 16 vCPUs (AMD EPYC, Intel Xeon).", "melt and quench of the insulator on the channel with PET-MAD, 10 runs (292 atoms): 757 to 2,540 s each on 16 vCPUs (AMD EPYC, Intel Xeon).", "r²SCAN relaxation of the stack in our DFT code, 10 runs (382 atoms): 482 to 837 s each on 16 vCPUs (AMD EPYC, Intel Xeon)."]}